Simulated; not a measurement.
{"formula": "Ba3Cu2Al2F16", "space_group": "P2_1", "property": "electric field gradients and quadrupole couplings", "method": {"name": "r²SCAN+U (U = 3 eV on Cu)", "program": "dft", "known_error": "In our tests on 74 crystals, none a known magnet or with a U, 83 quadrupole couplings lay typically 10% from the measured ones, but small ones can be far off, and in four salts with nearly degenerate d orbitals Fe's Mössbauer splittings were mostly 1.6 to 3 times too large."}, "notes": ["The gradients are for atoms at rest. Vzz is the tensor's principal value of largest size. A coupling is the size of eQVzz/h, for the isotope's tabulated quadrupole moment Q (Stone, IAEA, INDC(NDS)-0833, 2021). A site's number counts its element's sites in the structure's order.", "The gradients are those of the magnetic state, whose order, uneven filling of the orbitals or slight distortion can give a site a gradient or an asymmetry that the structure's symmetry forbids. Where it makes a site's atoms differ, the largest is given. An NQR line leaves out the hyperfine field of that order, which would split it.", "The remaining notes are on the crystal's structure and ground state.", "In our tests on five chlorides and bromides, the gap in r²SCAN with a U was up to 1.5 eV too narrow. We have tested no fluoride, whose gap may be several eV too narrow.", "r²SCAN+U can choose the wrong magnetic order, or give one to a crystal that really has none."], "caution": "Some of these results are doubtful; see the notes after them.", "values": {"sites": {"Ba1": {"Vzz_1e21_V_per_m2": 3.85, "asymmetry": 0.25, "isotope": "137Ba", "quadrupole_coupling_size_MHz": 22.0, "highest_NQR_line_MHz": 11.1}, "Ba2": {"Vzz_1e21_V_per_m2": 7.23, "asymmetry": 0.17, "isotope": "137Ba", "quadrupole_coupling_size_MHz": 41.3, "highest_NQR_line_MHz": 20.7}, "Ba3": {"Vzz_1e21_V_per_m2": 2.14, "asymmetry": 0.75, "isotope": "137Ba", "quadrupole_coupling_size_MHz": 12.2, "highest_NQR_line_MHz": 6.66}, "Cu1": {"Vzz_1e21_V_per_m2": -22.6, "asymmetry": 0.53, "Vzz_axis": "at 86° to its shortest bond (to F)", "isotope": "63Cu", "quadrupole_coupling_size_MHz": 120, "highest_NQR_line_MHz": 62.8}, "Cu2": {"Vzz_1e21_V_per_m2": -19.7, "asymmetry": 0.74, "Vzz_axis": "at 88° to its shortest bond (to F)", "isotope": "63Cu", "quadrupole_coupling_size_MHz": 105, "highest_NQR_line_MHz": 57.2}, "Al1": {"Vzz_1e21_V_per_m2": -0.45, "asymmetry": 0.97, "isotope": "27Al", "quadrupole_coupling_size_MHz": 1.59, "highest_NQR_line_MHz": 0.423}, "Al2": {"Vzz_1e21_V_per_m2": -1.44, "asymmetry": 0.29, "isotope": "27Al", "quadrupole_coupling_size_MHz": 5.09, "highest_NQR_line_MHz": 1.5}, "F1": {"Vzz_1e21_V_per_m2": 8.24, "asymmetry": 0.75}, "F2": {"Vzz_1e21_V_per_m2": 9.85, "asymmetry": 0.26}, "F3": {"Vzz_1e21_V_per_m2": 6.33, "asymmetry": 0.38}, "F4": {"Vzz_1e21_V_per_m2": 4.86, "asymmetry": 0.31}, "F5": {"Vzz_1e21_V_per_m2": 5.61, "asymmetry": 0.3}, "F6": {"Vzz_1e21_V_per_m2": 5.23, "asymmetry": 0.16}, "F7": {"Vzz_1e21_V_per_m2": 4.61, "asymmetry": 0.16}, "F8": {"Vzz_1e21_V_per_m2": 6.16, "asymmetry": 0.37}, "F9": {"Vzz_1e21_V_per_m2": 4.83, "asymmetry": 0.28}, "F10": {"Vzz_1e21_V_per_m2": 4.74, "asymmetry": 0.22}, "F11": {"Vzz_1e21_V_per_m2": 6.99, "asymmetry": 0.26}, "F12": {"Vzz_1e21_V_per_m2": -7.24, "asymmetry": 0.75}, "F13": {"Vzz_1e21_V_per_m2": 5.12, "asymmetry": 0.33}, "F14": {"Vzz_1e21_V_per_m2": -6.81, "asymmetry": 0.81}, "F15": {"Vzz_1e21_V_per_m2": 9.92, "asymmetry": 0.23}, "F16": {"Vzz_1e21_V_per_m2": 8.98, "asymmetry": 0.27}}}, "structure": {"cell": {"a": 7.326, "b": 5.303, "c": 16.005, "beta": 96.42}, "sites": [["Ba", "2a", 0.1661, 0, 0.1146], ["Ba", "2a", 0.2541, 0.0698, 0.5303], ["Ba", "2a", 0.311, 0.02, 0.8164], ["Cu", "2a", 0.2158, 0.5485, 0.304], ["Cu", "2a", 0.4382, 0.0743, 0.3294], ["Al", "2a", 0.0796, 0.5803, 0.6596], ["Al", "2a", 0.33, 0.5267, 0.9754], ["F", "2a", 0.0323, 0.3857, 0.366], ["F", "2a", 0.0516, 0.6317, 0.2093], ["F", "2a", 0.0572, 0.6322, 0.7677], ["F", "2a", 0.1007, 0.5567, 0.5469], ["F", "2a", 0.1405, 0.9279, 0.3611], ["F", "2a", 0.1426, 0.7358, 0.9472], ["F", "2a", 0.186, 0.2587, 0.9554], ["F", "2a", 0.2073, 0.2973, 0.678], ["F", "2a", 0.2939, 0.7608, 0.6709], ["F", "2a", 0.3012, 0.5348, 0.0838], ["F", "2a", 0.3633, 0.2572, 0.2316], ["F", "2a", 0.3885, 0.3974, 0.3898], ["F", "2a", 0.4014, 0.5184, 0.8727], ["F", "2a", 0.4077, 0.7639, 0.2622], ["F", "2a", 0.4687, 0.8228, 0.9931], ["F", "2a", 0.498, 0.4208, 0.5671]], "relaxed_in": "r²SCAN+U (U = 3 eV on Cu)", "starting_structure": "a measured one from the Crystallography Open Database"}, "ground_state": {"method": "r²SCAN+U", "program": "dft", "energy_above_hull_meV_per_atom": 0, "magnetic_order": "ferrimagnetic", "kind_of_order_is_decided_in_this_method": false}, "notes_on_the_results": {"notes": ["By Löwdin's projections, Cu1's d orbitals hold 9.16 electrons, and dxy + dx²−y² − (dxz + dyz)/2 − dz² is −0.75, with z along the axis of Vzz; Cu2's d orbitals hold 9.17 electrons, and dxy + dx²−y² − (dxz + dyz)/2 − dz² is −0.71, with z along the axis of Vzz. These counts move charge from anions to cations, so they compare only between sites with like neighbours, and to about 0.03 electron. A positive imbalance makes Vzz more positive, but uneven p orbitals, which aren't counted, often outweigh it.", "Where the asymmetry is near 1, Vzz's sign and axis say little.", "The remaining notes are on the crystal's structure and ground state.", "The magnetic order is undecided, since the lowest states are too close to rank with confidence. Its opposed Cu moments are equal, as in an antiferromagnet, and it counts as ferrimagnetic only because no symmetry relates their sites.", "The electrons with a U may settle in several states, and this is the lowest that a search found in this cell."]}, "run_times": {"this_property": ["r²SCAN+U single point with electric field gradients (46 atoms, 60 k-points, spin-polarised): 1.9 min on 16 vCPUs (AMD EPYC).", "r²SCAN+U single point (46 atoms, 60 k-points, spin-polarised): 3.4 min on 16 vCPUs (AMD EPYC).", "Together these used 85 vCPU-minutes."]}}